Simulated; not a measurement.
{"formula": "C8H15F3N4O4", "space_group": "P2_1", "property": "relaxed structure and formation energy", "method": {"name": "r²SCAN+rVV10", "program": "dft", "known_error": "On molecular and organic crystals with hydrogen in our tests, none with a Hubbard U, it put 14 formation energies 0.1 eV per atom below their measured enthalpies, and made volumes 5% too small, on average. Its competing phases and elements may have used any of our builds. Put on one zero, their energies agreed within 0.13 meV per atom in nine of ten, but about one magnetic run in fifty ended in another state."}, "notes": ["The hull is built from a list of measured and predicted phases of these elements, in the same method. Most of those were relaxed by a learned potential and then loosely by DFT, which in a few left the potential's cell as it was.", "The formation energy leaves out zero-point energy, which matters with so much hydrogen, and in our tests those of compounds rich in N–H bonds lay 0.06 to 0.19 eV per atom below their measured enthalpies.", "The cohesive energy is relative to free atoms, and not to free molecules.", "An organic compound can lie far above the hull and still keep, since its bonds change only over high barriers.", "The groups are judged by their atoms' distances, and leave out bonds to metals.", "A label such as C1 counts that element's sites, in the structure's order.", "The formation energy is relative to graphite, H₂ molecules, O₂ molecules, N₂ molecules and F₂ molecules.", "Our list of phases has no other structure of this formula, so none was compared.", "In a crystal of molecules, the gap in r²SCAN+rVV10 was typically 35 to 45% narrower than by G₀W₀ in our tests."], "structure": {"cell": {"a": 10.472, "b": 5.642, "c": 10.346, "beta": 105.54}, "sites": [["C", "2a", 0.0006, 0.0005, 0.2526], ["C", "2a", 0.0797, 0.8998, 0.161], ["C", "2a", 0.1633, 0.2003, 0.7236], ["C", "2a", 0.214, 0.0224, 0.1905], ["C", "2a", 0.2846, 0, 0.0801], ["C", "2a", 0.3034, 0.6327, 0.565], ["C", "2a", 0.3369, 0.7526, 0.0634], ["C", "2a", 0.3588, 0.4418, 0.4862], ["H", "2a", -0.0108, 0.1918, 0.2373], ["H", "2a", 0.0231, 0.6175, 0.3968], ["H", "2a", 0.0236, 0.9305, 0.0566], ["H", "2a", 0.0535, 0.974, 0.3578], ["H", "2a", 0.1086, 0.9335, 0.5907], ["H", "2a", 0.0919, 0.7082, 0.1744], ["H", "2a", 0.1982, 0.4691, 0.8571], ["H", "2a", 0.1992, 0.2125, 0.2029], ["H", "2a", 0.216, 0.049, 0.9842], ["H", "2a", 0.2785, 0.9592, 0.2856], ["H", "2a", 0.3142, -0.0328, 0.7271], ["H", "2a", 0.3631, 0.2326, 0.809], ["H", "2a", 0.3552, 0.3436, 0.0915], ["H", "2a", 0.4526, 0.1525, 0.0391], ["H", "2a", 0.4596, 0.1565, 0.2004], ["O", "2a", 0.1895, 0.704, 0.5076], ["O", "2a", 0.252, 0.59, 0.0306], ["O", "2a", 0.3757, 0.6908, 0.6768], ["O", "2a", 0.4595, 0.7277, 0.0829], ["N", "2a", 0.0739, 0.0706, 0.6364], ["N", "2a", 0.132, 0.403, 0.7739], ["N", "2a", 0.2878, 0.122, 0.7649], ["N", "2a", 0.3953, 0.1733, 0.1058], ["F", "2a", 0.2896, 0.2384, 0.4804], ["F", "2a", 0.3476, 0.5087, 0.3586], ["F", "2a", 0.4864, 0.3918, 0.5429]], "relaxed_in": "r²SCAN+rVV10", "before_relaxation": {"source": "a measured one from the Crystallography Open Database", "space_group": "P2_1", "cell": {"a": 10.586, "b": 5.688, "c": 10.878, "beta": 106.77}, "sites": [["C", "2a", 0.0104, 0, 0.2461], ["C", "2a", 0.0859, 0.9159, 0.1551], ["C", "2a", 0.1545, 0.2093, 0.7305], ["C", "2a", 0.2214, 0.0325, 0.1862], ["C", "2a", 0.2892, 0.0112, 0.0805], ["C", "2a", 0.2965, 0.6488, 0.5751], ["C", "2a", 0.34, 0.7679, 0.0627], ["C", "2a", 0.3464, 0.464, 0.499], ["H", "2a", 0.0041, 0.1701, 0.2418], ["H", "2a", 0.0131, 0.6232, 0.3786], ["H", "2a", 0.0361, 0.9529, 0.0674], ["H", "2a", 0.0594, 0.9576, 0.3332], ["H", "2a", 0.094, 0.9591, 0.6136], ["H", "2a", 0.0966, 0.7466, 0.162], ["H", "2a", 0.1841, 0.4735, 0.8388], ["H", "2a", 0.2117, 0.1979, 0.2032], ["H", "2a", 0.2248, 0.0558, 0.9994], ["H", "2a", 0.2779, 0.9627, 0.2641], ["H", "2a", 0.3029, 0.0088, 0.7394], ["H", "2a", 0.338, 0.2169, 0.8257], ["H", "2a", 0.3699, 0.3275, 0.1163], ["H", "2a", 0.4342, 0.1865, 0.0404], ["H", "2a", 0.4624, 0.144, 0.1774], ["O", "2a", 0.1828, 0.7214, 0.5229], ["O", "2a", 0.2573, 0.6066, 0.0301], ["O", "2a", 0.3711, 0.7083, 0.6804], ["O", "2a", 0.4627, 0.7449, 0.0802], ["N", "2a", 0.0687, 0.0827, 0.6454], ["N", "2a", 0.122, 0.4012, 0.783], ["N", "2a", 0.2801, 0.1363, 0.7699], ["N", "2a", 0.4002, 0.1849, 0.1063], ["F", "2a", 0.2764, 0.269, 0.4857], ["F", "2a", 0.3384, 0.5337, 0.3803], ["F", "2a", 0.4711, 0.4076, 0.5537]]}}, "values": {"formation_energy_eV_per_atom": -0.641, "energy_above_hull_meV_per_atom": 174, "cohesive_energy_eV_per_atom": 4.46, "band_gap_eV": 5.33, "gap_is_direct": true, "least_direct_gap_eV": 5.33, "density_g_per_cm3": 1.63, "volume_Å3_per_atom": 8.66, "magnetic_order": "none", "covalent_groups_of_non_metals_per_formula_unit": {"C6H15N4O2": 1, "C2F3O2": 1}, "dimensions_of_bonding": 0, "is_polar": true, "nearest_neighbours_Å": {"H–N": 1.01, "C–H": 1.09, "C–O": 1.25, "C–N": 1.33, "C–F": 1.34}, "neighbours": {"C1": "2 H at 1.09 Å (107° apart), 1 N at 1.45 Å and 1 C at 1.53 Å (N–C–C 113°)", "C2 and C4": "2 H at 1.09 to 1.10 Å (107° apart) and 2 C at 1.52 to 1.53 Å (C–C–C 109 to 115°)", "C3": "3 N at 1.33 Å", "C5": "1 H at 1.09 Å, 1 N at 1.49 Å and 2 C at 1.52 and 1.53 Å", "C6 and C7": "2 O at 1.25 to 1.26 Å (125 to 129° apart) and 1 C at 1.53 to 1.55 Å", "C8": "3 F (1 at 1.34 and 2 at 1.35 Å) and 1 C at 1.55 Å", "H1, H3, H4, H6, H8, H9 and H10": "1 C at 1.09 to 1.10 Å", "H2, H5, H7, H11, H12, H13, H14 and H15": "1 N at 1.01 to 1.04 Å, facing 1 O at 1.77 to 1.89 Å (N–H···O 141 to 174°)", "O1, O2, O3 and O4": "1 C at 1.25 to 1.26 Å", "N1 and N3": "2 H at 1.01 to 1.02 Å (116 to 119° apart) and 1 C at 1.33 Å", "N2": "1 H at 1.02 Å and 2 C at 1.33 and 1.45 Å (C–N–C 125°)", "N4": "3 H (1 at 1.03 and 2 at 1.04 Å) and 1 C at 1.49 Å", "F1, F2 and F3": "1 C at 1.34 to 1.35 Å"}, "lowest_mixture_of_other_formulas": [{"formula": "NH4HCO3", "space_group": "Pccn", "share_of_atoms": 0.294, "formation_energy_eV_per_atom": -0.965, "structure_is_from": "the Materials Project"}, {"formula": "NH4HF2", "space_group": "Pmna", "share_of_atoms": 0.235, "formation_energy_eV_per_atom": -1.183, "structure_is_from": "the Materials Project"}, {"formula": "NH4F", "space_group": "P-43m", "share_of_atoms": 0.176, "formation_energy_eV_per_atom": -0.962, "structure_is_from": "our own calculations"}, {"formula": "C", "share_of_atoms": 0.176}, {"formula": "C3H3O3N3", "space_group": "C2/c", "share_of_atoms": 0.118, "formation_energy_eV_per_atom": -0.711, "structure_is_from": "the Materials Project"}], "energy_above_that_mixture_meV_per_atom": 174}, "measured": ["Measured at 295 K: a = 10.586 Å, b = 5.688 Å, c = 10.878 Å and β = 106.77° (Acta Crystallographica E, 2006; COD 2209573). The relaxed volume is 6.1% smaller. In the measured cell, the relaxed fractional coordinates put every atom but H within 0.29 Å of its measured place, and every H within 0.41 Å. A measured place of H is often rough, above all where it was found with X-rays, which hardly see H and put it too near the atom that it is bonded to."], "notes_on_the_results": {"notes": ["DFT reaches this structure both by itself and after a learned potential has taken the relaxation's first steps. No distortion of lower symmetry was looked for, except any that an order of spins or orbitals brings, so the crystal may be unstable against one.", "Its volume ends 6% smaller than in the measured structure from which it began. The calculation leaves out thermal and zero-point expansion.", "The strongest bonds, judged by their lengths, form separate C₆H₁₅O₂N₄ and C₂O₂F₃ groups, and the shortest contact between those is H–O at 1.77 Å. That joins two of one kind of part, and not parts of different kinds. Between atoms other than H it is O–N at 2.76 Å.", "The NH₄F in the mixture lies 11 meV per atom below a measured form, which is in space group P6_3mc (COD 2107259).", "No moments survive from a start with parallel spins.", "The band gap is direct, at the zone-boundary point k = (0, 0.5, 0). The valence bands are as high at a point near k = (0, 0.43, 0.5), to within 0.01 eV. Here k is in the reciprocal axes of the conventional cell."]}, "run_times": {"relaxation_and_ground_state": ["The learned potential PET-MAD, first guess at the structure, which DFT may not use (68 atoms): 35 s on 4 vCPUs (AMD EPYC).", "r²SCAN+rVV10 single point, 2 runs (68 atoms, 16 k-points, spin-polarised): 25 to 31 s each on 16 vCPUs.", "r²SCAN+rVV10 relaxation, 3 runs (68 atoms): from 25 s (12 k-points, 10 steps) to 77 s (16 k-points, 13 steps) on 16 vCPUs (Intel Xeon), summing to 2.5 min.", "r²SCAN+rVV10 single point with band energies, 3 runs (68 atoms, 16 k-points): from 26 s (bands at 9 k-points) to 81 s (bands at 61 k-points) on 16 vCPUs (Intel Xeon), summing to 2.9 min.", "Together these used 1.7 vCPU-hours."]}}